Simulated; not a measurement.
{"formula": "La8Rh2Ir3", "space_group": "C2/m", "property": "plasma frequency and Fermi velocity", "method": {"name": "r²SCAN", "program": "The DFT code and BoltzTraP2 26.3.1", "known_error": "In our tests on 28 metals, its plasma frequencies missed the measured ones by 13% in the median and were mostly too high, most of all in the magnets Fe and FeSn, at 1.7 and 2.6 times the measured."}, "notes": ["BoltzTraP2 interpolated the bands from 1061 irreducible k-points. The sums over the Fermi surface are at 300 K, without spin–orbit coupling. The plasma frequency is Drude's, unscreened. All electrons are taken to have one mean free path λ, which isn't calculated. Correlations that make electrons heavier are left out."], "structure": {"cell": {"a": 13.266, "b": 8.502, "c": 7.135, "beta": 90.18}, "sites": [["La", "4i", 0.1136, 0, 0.6694], ["La", "4i", 0.3839, 0, 0.3323], ["La", "8j", 0.1278, 0.2457, 0.1638], ["Rh", "4i", 0.2522, 0, 0.0091], ["Ir", "2a", 0, 0, 0], ["Ir", "4h", 0, 0.2584, 0.5]], "relaxed_in": "r²SCAN", "starting_structure": "a calculated one from the Alexandria database"}, "values": {"plasma_frequency_eV": 2.35, "rms_fermi_velocity_1e5_m_per_s": 3.24, "resistivity_times_mean_free_path_1e-16_ohm_m2": 31.2, "lowest_plasma_frequency_eV": 2.21, "highest_plasma_frequency_eV": 2.6, "resistivity_times_mean_free_path_along_best_axis_1e-16_ohm_m2": 26.0, "resistivity_times_mean_free_path_along_worst_axis_1e-16_ohm_m2": 34.8}, "ground_state": {"method": "r²SCAN", "program": "dft", "energy_above_hull_meV_per_atom": 31, "magnetic_order": "none"}, "notes_on_the_results": {"notes": ["The plasma frequency is 2.60 eV at 6° from the normal to the ab plane, 2.23 along b and 2.21 at 6° from a, with a root mean square of 2.35. On their own k-mesh, these sums have 0.62 states per eV and atom at the Fermi level.", "The resistivity times λ is 26.0 × 10⁻¹⁶ Ω m² at 2° from the normal to the ab plane, 34.5 at 2° from a and 34.8 along b, with a harmonic mean of 31.2."]}, "run_times": {"this_property": ["r²SCAN single point with band energies, 8 runs (13 atoms, 135 k-points): from 21 s (bands at 57 k-points) to 52 s (bands at 531 k-points) on 16 vCPUs (AMD EPYC), summing to 5.2 min.", "BoltzTraP2, band interpolation and Boltzmann transport, 4 runs (13 atoms, 7 bands): from 3 s (57 irreducible k-points) to 6 s (1,061 irreducible k-points) on 4 vCPUs (AMD EPYC), summing to 15 s.", "Together these used 84 vCPU-minutes."]}}